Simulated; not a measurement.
{"formula": "Pt2GaCrO8", "space_group": "Cmmm", "property": "orbital make-up of the electronic states", "method": {"name": "r²SCAN, with Löwdin's projections of the states", "program": "our DFT code", "known_error": "In our tests on 61 crystals, our DFT code and VASP agreed within 0.05 eV on a centre and 1 point on a share nine times in ten, but another choice of orbitals often changes a share by 10 to 60% of itself, and typically moves a centre by 0.1 eV, or by 0.3 for an early metal's d and 0.7 for a metal's p."}, "notes": ["Our DFT code projects the states on free atoms' orbitals, made orthogonal by Löwdin's method, and our own script averages over energy, so counts and shares are approximate.", "A shell's centre is the mean energy of the middle 80% of its filled states, over all its element's atoms, and its marks are the means around their 10% and 90% points. Its count includes its share of the bonds, so a formally empty shell has one too.", "What a shell has below the lowest energy that is counted, as in the 2s bands of N, O and F, is left out, so its count can be short.", "Energies are from the Fermi level, and states are counted down to −12 eV, or −17 for Ga 4s. A shell may have gaps between its marks, so its centre is a mean and needn't be a level. Weight in a distant band can pull a mark far out, and the centre too.", "Densities of states are of both spins, and are converged to about 5%, except beside narrow peaks and in dips. Those at the Fermi level are averaged over about 0.1 eV, so beside a steep edge they take in its tail.", "The rest of the states lies in shells that aren't named, such as most elements' outer s, or in no orbital, as between the atoms. Most metals' empty p shells aren't projected on, so their neighbours' counts and shares take in part of that weight.", "These states are calculated without spin–orbit coupling, which would split Pt 5d.", "The remaining notes are on the crystal's structure and ground state.", "Without a U, r²SCAN can turn an insulating oxide or halide with moments into a metal.", "r²SCAN can give a metal moments that are too large, or that the real one lacks, and can choose the wrong order."], "values": {"filled_shells": {"Pt 5d": {"electrons_per_atom": 7.4, "centre_eV": -4.55, "lower_mark_eV": -7.8, "upper_mark_eV": -1.1}, "Ga 4s": {"electrons_per_atom": 0.5, "centre_eV": -6.92, "lower_mark_eV": -8.7, "upper_mark_eV": -2.7}, "Ga 4p": {"electrons_per_atom": 0.7, "centre_eV": -5.15, "lower_mark_eV": -7.8, "upper_mark_eV": -1.9}, "Cr 3d": {"electrons_per_atom": 4.0, "centre_eV": -3.31, "lower_mark_eV": -6.9, "upper_mark_eV": -0.9}, "O 2p": {"electrons_per_atom": 4.8, "centre_eV": -4.09, "lower_mark_eV": -7.5, "upper_mark_eV": -1.2}}, "states_at_the_fermi_level_per_eV_per_atom": 0.3, "mean_states_per_eV_per_atom_in_ranges_from_the_fermi_level": {"−1.5 to 0 eV": 0.48, "−0.3 to 0 eV": 0.32, "0 to 0.3 eV": 0.33, "0 to 1.5 eV": 0.13}, "shares_at_the_fermi_level_percent": {"O 2p": 58, "Pt 5d": 26, "Cr 3d": 13, "Ga 4p": 1, "the rest": 2}, "states_at_the_fermi_level_per_eV_per_atom_of_its_element": {"Pt 5d": 0.46, "Ga 4s": 0.002, "Ga 4p": 0.021, "Cr 3d": 0.47, "O 2p": 0.26}}, "structure": {"cell": {"a": 6.321, "b": 6.376, "c": 6.112}, "sites": [["Pt", "4k", 0, 0, 0.2512], ["Ga", "2b", 0.5, 0, 0], ["Cr", "2c", 0.5, 0, 0.5], ["O", "4i", 0, 0.1949, 0], ["O", "4j", 0, 0.2005, 0.5], ["O", "8o", 0.311, 0, 0.2567]], "relaxed_in": "r²SCAN", "starting_structure": "a calculated one, made by putting other elements into a structure from the Materials Project or the Crystallography Open Database and relaxing it with the learned potential PET-OMat"}, "ground_state": {"method": "r²SCAN", "program": "our DFT code", "energy_above_hull_meV_per_atom": 25, "magnetic_order": "ferromagnetic"}, "notes_on_the_results": {"notes": ["Within 1.5 eV of the Fermi level the density of states, per eV and atom and averaged over about 0.1 eV, is highest (0.83) at the lower end of that range. Unaveraged, it is under 0.002, as in a gap or a very light band, from about +0.83 to +1.03 eV."]}, "run_times": {"this_property": ["Our DFT code, r²SCAN single point with density of states (12 atoms, 384 k-points, 2,475-point k-mesh for the density of states, spin-polarised): 48 s on 16 vCPUs (AMD EPYC)."]}}